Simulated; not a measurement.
{"formula": "K2LaCdF8", "space_group": "Pmmm", "property": "magnetic ground state among collinear orders", "method": {"name": "r²SCAN", "program": "dft", "known_error": "On insulators without a U in our tests, it told rightly whether a magnet has a net moment or is an antiferromagnet in 124 of 135, missed measured ordered moments by 0.4 μB on average, and gave an order to 9 of 22 that really have none. Its competing phases and elements may have used any of our builds. Put on one zero, their energies agreed within 0.13 meV per atom in nine of ten, but about one magnetic run in fifty ended in another state."}, "notes": ["The moments are spins alone, and a site's is that within a sphere whose radius is about 0.4 of its atom's shortest bond.", "A label such as F2 counts that element's sites, in the structure's order.", "Where the moments lie on non-metals, the gap in r²SCAN can be far narrower than a hybrid functional's."], "caution": "Some of these results are doubtful; see the notes after them.", "values": {"magnetic_order": "ferromagnetic", "kind_of_order_is_decided_in_this_method": false, "net_moment_μB_per_formula_unit": 1.0, "magnetisation_T": 0.059, "site_moments_μB": {"F2": 0.47}, "list_of_orders": [{"order": "spins opposed in none of the F2–F2 pairs at 4.06 Å, none at 4.27 Å and all at 7.64 Å", "energy_meV_per_magnetic_atom": 0.0}, {"order": "parallel spins", "energy_meV_per_magnetic_atom": 0}, {"order": "spins opposed in all of the F2–F2 pairs at 4.06 Å, none at 4.27 Å and none at 7.64 Å", "energy_meV_per_magnetic_atom": 0.0}, {"order": "spins opposed in none of the F2–F2 pairs at 4.06 Å, all at 4.27 Å and all at 7.64 Å", "energy_meV_per_magnetic_atom": 0.1}]}, "structure": {"cell": {"a": 4.266, "b": 6.038, "c": 7.637}, "sites": [["K", "2q", 0, 0, 0.2537], ["La", "1f", 0.5, 0.5, 0], ["Cd", "1h", 0.5, 0.5, 0.5], ["F", "2m", 0, 0.2854, 0], ["F", "2n", 0, 0.3364, 0.5], ["F", "4v", 0.5, 0.274, 0.2626]], "relaxed_in": "r²SCAN", "starting_structure": "a calculated one from the Alexandria database"}, "ground_state": {"method": "r²SCAN", "program": "dft", "energy_above_hull_meV_per_atom": 63}, "notes_on_the_results": {"notes": ["By their coarse meshes of k-points, the list's energies can be several meV off.", "The lowest orders that were compared lie within 1 meV per magnetic atom of each other, so in this method the crystal would order only below about 10 K, if at all, unless other pairs of spins couple more strongly.", "The magnetic order is undecided, since the lowest states are too close to rank with confidence. One of them has opposed spins and no net moment, and the values are for another.", "This is the lowest state found from 25 collinear starts. The list's distances and energies, per magnetic atom, are from rougher runs with fewer k-points, on one structure close to the final one. With the two compared states relaxed and with the full k-points, the best other state lies within 0.1 meV per magnetic atom of it. The list leaves out further states, from +0.1 up. The atoms that count as magnetic here are 1/4 of the F."]}}